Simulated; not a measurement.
{"formula": "Ni3Ga", "space_group": "Pm-3m", "property": "surface energy and work function", "of": {"face": "(1 1 0)", "termination": "half a plane of Ni, with NiGa at 1.25 Å beneath it as cut"}, "method": {"name": "r²SCAN on a slab", "program": "dft", "known_error": "In our r²SCAN tests on four faces of Fe and Ni, work functions were 0.25 to 1.0 eV too low, and Fe's mean surface energy matched measurement; other magnets' are untested."}, "notes": ["The slab was started in the crystal's magnetic order, and no other was tried at the face.", "The surface stress is rough: in our test on one face of a metal, it went from 0.8 to 1.9 N/m with the mesh and the thickness.", "The moments are sizes, for each element's outermost atoms, however deep those lie. Each is within a sphere whose radius is about 0.4 of its atom's shortest bond, so a change in that bond at the face changes the value by that alone.", "The cut leaves half of one plane on each side, and a face that ends in a whole plane can have very different values.", "The cut breaks 33.9 Ni–Ga (2.50 Å) and 33.9 Ni–Ni (2.50 Å) bonds per nm², for the two new faces together.", "The slab is bare and stoichiometric. A learned potential (PET-OMat) chose its cut and starting positions, from which r²SCAN relaxed it. A reconstruction may have been missed, and no other thickness was tried.", "The remaining notes are on the crystal's structure and ground state.", "r²SCAN can give a metal moments that are too large, or that the real one lacks, and can choose the wrong order."], "values": {"surface_energy_J_per_m2": 2.16, "work_function_eV": 4.34, "tensile_surface_stress_averaged_over_directions_N_per_m": 1.9, "outer_atoms_move_out_from_slab_middle_A": {"Ni": -0.23}, "moment_within_spheres_of_topmost_atoms_μB": {"Ni": 0.51}, "their_moment_within_spheres_in_the_crystal_μB": {"Ni": 0.38}}, "structure": {"cell": {"a": 3.539}, "sites": [["Ni", "3c", 0, 0.5, 0.5], ["Ga", "1a", 0, 0, 0]], "relaxed_in": "r²SCAN", "starting_structure": "a calculated one from the Materials Project", "slab": {"atoms": 40, "thickness_A": 12.5, "surface_cell": {"a": 5.01, "b": 7.08, "gamma": 90.0}}}, "ground_state": {"method": "r²SCAN", "program": "dft", "energy_above_hull_meV_per_atom": 0, "magnetic_order": "ferromagnetic"}, "notes_on_the_results": {"notes": ["Another cut of this face gives 2.23 J/m², as the mean of its two sides.", "Another cut of this face gives 2.22 J/m²."]}, "run_times": {"this_property": ["The learned potential PET-OMat, first guess at the structure, which DFT may not use (4 atoms): 10 s on 4 vCPUs (AMD EPYC).", "The learned potential PET-OMat, screening and relaxations of candidate slabs, 3 runs (at most 96 atoms): from 21 s (1 face) to 88 s (8 faces) on 16 vCPUs (AMD EPYC), summing to 2.5 min.", "r²SCAN relaxation in a fixed cell, 3 runs (spin-polarised, cell with vacuum, 4 steps): from 15 s (20 atoms, 64 k-points) to 77 s (40 atoms, 48 k-points) on 16 vCPUs, summing to 1.8 min.", "r²SCAN single point, 5 runs (spin-polarised): from 21 s (4 atoms, 4,864 k-points) to 1.9 min (8 atoms, 2,288 k-points) on 4 vCPUs, summing to 4.8 min.", "r²SCAN single point (40 atoms, 88 k-points, spin-polarised, cell with vacuum): 2.0 min on 16 vCPUs (AMD EPYC).", "r²SCAN relaxation in a fixed cell, 2 runs (spin-polarised, cell with vacuum, 4 steps): 59 s (20 atoms, 88 k-points) and 81 s (40 atoms, 48 k-points) on 16 vCPUs (AMD EPYC).", "r²SCAN single point, 2 runs (spin-polarised, cell with vacuum): 65 s (20 atoms, 176 k-points) and 93 s (40 atoms, 88 k-points) on 16 vCPUs (AMD EPYC).", "r²SCAN single point (4 atoms, 4,576 k-points, spin-polarised): 75 s on 4 vCPUs (AMD EPYC).", "Together these used 3.4 vCPU-hours.", "These runs were for 5 cuts of its faces together."]}}